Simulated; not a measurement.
{"formula": "CsNa4Au3F12", "space_group": "Im-3", "property": "electric field gradients and quadrupole couplings", "method": {"name": "r²SCAN", "program": "dft", "known_error": "These runs use the DFT code's usual PAW data, as the ground state did."}, "notes": ["The gradients are for atoms at rest. Vzz is the tensor's principal value of largest size. A coupling is the size of eQVzz/h, for the isotope's tabulated quadrupole moment Q (Stone, IAEA, INDC(NDS)-0833, 2021).", "Spin–orbit coupling is left out, which can move the gradients at and beside Au. In our tests it moved some heavy elements' by next to nothing, and Bi's in Bi₂Se₃ by over half.", "The gradients are those of the magnetic state, whose order, uneven filling of the orbitals or slight distortion can give a site a gradient or an asymmetry that the structure's symmetry forbids. Where it makes a site's atoms differ, the largest is given. An NQR line leaves out the hyperfine field of that order, which would split it.", "The remaining notes are on the crystal's structure and ground state.", "Without a U, r²SCAN can turn an insulating oxide or halide with moments into a metal.", "r²SCAN can give a metal moments that are too large, or that the real one lacks, and can choose the wrong order."], "caution": "Some of these results are doubtful; see the notes after them.", "structure": {"cell": {"a": 8.411}, "sites": [["Cs", "2a", 0, 0, 0], ["Na", "8c", 0.25, 0.25, 0.25], ["Au", "6b", 0, 0.5, 0.5], ["F", "24g", 0, 0.1687, 0.3239]], "relaxed_in": "r²SCAN", "starting_structure": "a calculated one from the Alexandria database"}, "values": {"sites": {"Cs": {"Vzz_1e21_V_per_m2": 0.0}, "Na": {"Vzz_1e21_V_per_m2": 0.53, "asymmetry": 0.0, "isotope": "23Na", "quadrupole_coupling_size_MHz": 1.34, "highest_NQR_line_MHz": 0.671}, "Au": {"Vzz_1e21_V_per_m2": -4.53, "asymmetry": 0.61, "Vzz_axis": "along ⟨100⟩", "isotope": "197Au", "quadrupole_coupling_size_MHz": 60.0, "highest_NQR_line_MHz": 31.8}, "F": {"Vzz_1e21_V_per_m2": 15.5, "asymmetry": 0.11}}}, "ground_state": {"method": "r²SCAN", "program": "dft", "energy_above_hull_meV_per_atom": 60, "magnetic_order": "ferromagnetic", "kind_of_order_is_decided_in_this_method": false}, "notes_on_the_results": {"notes": ["By Löwdin's projections in the DFT code, Au's d orbitals hold 9.11 electrons, and dxy + dx²−y² − (dxz + dyz)/2 − dz² is −0.65, with z along the axis of Vzz. These counts move charge from anions to cations, so they compare only between sites with like neighbours, and to about 0.03 electron. A positive imbalance makes Vzz more positive, but uneven p orbitals, which aren't counted, often outweigh it.", "The gradient at Au is less sure than the known error says. Those of linear gold(I) were 11 to 38% too small, and those of square-planar gold(III) up to 1.9 mm/s off, most of all where the measured one is near zero.", "At Na and F, a coarser mesh of k-points may change the gradient by up to a quarter, or by 0.04 × 10²¹ V/m² where it is small.", "The remaining notes are on the crystal's structure and ground state.", "The magnetic order is undecided, since the lowest states are too close to rank with confidence.", "The ground state's Fermi level lies less than 0.1 eV above a gap of about 1.8 eV, with 2 electrons between them for every 20 atoms, and less than 0.1 eV below a gap of about 1.0 eV, with 1 hole between them for every 20 atoms."]}, "run_times": {"this_property": ["r²SCAN single point with electric field gradients (20 atoms, 9×9×9 k-mesh, spin-polarised): 78 s on 4 vCPUs (Intel Xeon).", "r²SCAN single point with electric field gradients on a coarser k-mesh as a check (20 atoms, 7×7×7 k-mesh, spin-polarised): 1.8 min on 4 vCPUs (Intel Xeon).", "r²SCAN single point (20 atoms, 8×8×8 k-mesh, spin-polarised): 31 s on 16 vCPUs (Intel Xeon).", "Together these used 21 vCPU-minutes."]}}